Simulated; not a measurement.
{"formula": "Ba2Zn", "space_group": "I4/mmm", "property": "one free layer's structure and bands, and the energy to peel it off the crystal", "method": {"name": "r²SCAN+rVV10", "program": "dft", "known_error": "In our tests its exfoliation energies lay within the wide scatter of measurements for three crystals and 35% under the one measurement for a fourth, and of gapless layers only graphene has been compared, whose work function it put 0.3 eV too low."}, "notes": ["Energies are for each Å² that the layer has in the crystal.", "The layer's values leave out spin–orbit coupling.", "The layer was relaxed with about 14 Å of vacuum between its images, keeping its symmetry, and wasn't tested for distortions or unstable vibrations. Its cell is converged to about 0.3% by its stress, with any steps made between relaxations in fixed cells.", "The space group and the ground state are the bulk crystal's, as are the sizes of the errors in the later notes, though their warnings about the method hold for the layer too."], "caution": "Some of these results are doubtful; see the notes after them.", "values": {"exfoliation_energy_meV_per_Å2": 40.7, "exfoliation_energy_meV_per_atom": 229, "layer_band_gap_eV": 0.0, "layer_states_at_fermi_level_per_eV_per_atom": 0.94, "layer_work_function_eV": 2.9, "layer_magnetic_order": "none", "layer_thickness_between_outermost_nuclei_Å": 3.77, "layer_strain_when_freed_percent": -1.6, "layer_spacing_in_the_crystal_Å": 7.52, "shortest_contact_between_layers_Å": 4.74}, "structure": {"free_layer": {"layer_group_in_its_standard_setting": "p4/mmm", "cell": {"a": 4.046, "b": 4.046, "gamma": 90.0}, "columns": ["element", "x", "y", "height_Å"], "atoms": [["Ba", 0.0, 0.0, -1.887], ["Ba", 0.0, 0.0, 1.887], ["Zn", 0.5, 0.5, 0.0]], "relaxed_in": "r²SCAN+rVV10"}, "bulk_crystal": {"cell": {"a": 4.111, "c": 15.045}, "sites": [["Ba", "4e", 0, 0, 0.3744], ["Zn", "2a", 0, 0, 0]], "relaxed_in": "r²SCAN+rVV10", "starting_structure": "a calculated one from the Materials Project"}}, "ground_state": {"method": "r²SCAN+rVV10", "program": "dft", "energy_above_hull_meV_per_atom": 0, "magnetic_order": "none"}, "notes_on_the_results": {"notes": ["The shortest contact between the crystal's layers is Ba–Ba, which may be partly a chemical bond, unlike those in the van der Waals crystals of our tests."]}, "run_times": {"this_property": ["r²SCAN+rVV10 single point, 5 runs (3 atoms): from 9 s (196 k-points, cell with vacuum) to 23 s (196 k-points, spin-polarised, cell with vacuum) on 4 vCPUs, summing to 89 s.", "r²SCAN+rVV10 single point (3 atoms, 1,764 k-points): 14 s on 16 vCPUs (AMD EPYC).", "r²SCAN+rVV10 relaxation in a fixed cell, 3 runs (3 atoms, 196 k-points, spin-polarised, cell with vacuum): from 12 s (2 steps) to 17 s (3 steps) on 16 vCPUs (AMD EPYC), summing to 45 s.", "r²SCAN+rVV10 single point with band energies (3 atoms, 196 k-points, bands at 103 k-points, cell with vacuum): 12 s on 4 vCPUs (AMD EPYC).", "Together these used 22 vCPU-minutes."]}}